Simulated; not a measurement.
{"formula": "AgCoO2", "space_group": "P6_3/mmc", "property": "point defect", "of": {"defect": "Dy on Ag's site", "site": ["Ag", "2c", "1/3", "2/3", 0.25]}, "method": {"name": "HSE06 supercell at one k-point, with the atoms held where r²SCAN left them after a search in PBEsol, and corrected for its size, with the 4f electrons of Dy held in the core, as many as Dy³⁺ has", "program": "VASP 6.6.1, with our DFT code for the band gap and the permittivities, and pydefect 0.10.1 for the correction", "known_error": "This sort of defect wasn't checked systematically, but donors' levels deeper than 0.1 eV were 0.3 eV from measured ones on average, and anion vacancies' 0.5 eV; any level at which the 4f shell of Dy gains or loses an electron is missing, and so is any charge that needs one."}, "notes": ["Only the nearest neighbours are listed, so longer bonds may be left out. The host's Co may turn high-spin beside a defect, which wasn't sought, so lower states may have been missed.", "HSE06 may make the gap of a non-magnetic compound of Co far too wide, as it does pyrite's by over 1 eV, so levels may lie nearer one edge or both than is given.", "The remaining notes are on the crystal's structure and ground state.", "r²SCAN puts Cu's and Ag's filled d levels too high, so such a compound's gap is typically 0.8 to 1.5 eV too narrow, and can close."], "caution": "Some of these results are doubtful; see the notes after them.", "values": {"host_band_gap_eV": 2.76, "stable_charges": null, "transition_levels": [{"charges": "+2/+1", "above_valence_band_eV": null, "below_conduction_band_eV": null}, {"charges": "+1/0", "above_valence_band_eV": null, "below_conduction_band_eV": null}]}, "structure": {"cell": {"a": 2.859, "c": 24.565}, "sites": [["Ag", "2a", 0, 0, 0], ["Ag", "2c", "1/3", "2/3", 0.25], ["Co", "4f", "1/3", "2/3", 0.625], ["O", "4e", 0, 0, 0.0861], ["O", "4f", "1/3", "2/3", 0.1639]], "relaxed_in": "r²SCAN", "starting_structure": "a calculated one from the Materials Project"}, "ground_state": {"method": "r²SCAN", "program": "our DFT code", "energy_above_hull_meV_per_atom": 0, "magnetic_order": "none"}, "notes_on_the_results": {"notes": ["Charges from +2 to 0 were calculated, in a supercell of 144 atoms whose images lie 8.6 Å apart. There, at one mean-value k-point, away from Γ, VASP relaxed eight defect structures with PBEsol, and then, with r²SCAN, the best at each charge that the defect held. A relaxation stops, often at its first step in the second functional, once it is predicted to gain under 4 meV more in the first or 8 meV in the second, and that gain is counted. One that runs out of steps may have up to 50 meV left. The size correction (after Kumagai and Oba) uses a static permittivity of 11.2 to 13.1 by axis. Of two sites it is on the one that is lowest at a charge of +2, by 0.01 eV in PBEsol. Its other charges were started only there, and on another site its levels may differ.", "VASP then ran HSE06 on three of the defect's structures and on the perfect cell, with the atoms held. Those are the states that were stable in r²SCAN or might become so, and the hybrid hasn't tested any other charge. The valence-band top is the perfect cell's highest level, moved by r²SCAN's step from its k-point to the true top, and the gap of 2.8 eV is HSE06's by our DFT code.", "The study in r²SCAN has these doubts. At a charge of +1 no state was found that holds the electron tightly, but it may well trap itself on Co, so that charge's energy and levels aren't settled. At a charge of 0 no state was found that holds the electron tightly, but it may well trap itself on Co, so that charge's energy and levels aren't settled. Whether a charge more negative than +1 is stable isn't known, since that turns on an energy that this method can't give. The hybrid ran only on its structures, so a level beside a charge of +1 and 0 isn't settled here either.", "A carrier that is widely spread in r²SCAN isn't shown to be localised in the hybrid. In so small a cell its exchange with itself and the size correction then make its level too deep, so that isn't settled.", "As the Fermi level rises through the gap, the defect's charge seems to go from +2 to +1, then 0. (+2/+1) isn't settled, and came out 1.54 eV above the valence-band top and 1.22 eV below the conduction-band bottom. (+1/0) isn't settled, and came out 2.17 eV above the valence-band top and 0.59 eV below the conduction-band bottom. No negative state was found to be stable in the gap.", "Counting from the valence-band top, the study from r²SCAN's energies, in the same gap, has (+1/0) at 2.69 eV. Not all of that study's levels are settled.", "At a charge of +2, it has 2 O at 2.11 Å, where Ag had 2 O at 2.12 Å, and lies 0.3 Å off the site. At a charge of +1, with one unpaired electron, it has 2 O at 2.13 Å, where Ag had 2 O at 2.12 Å, and lies 0.3 Å off the site. At a charge of 0, it has 2 O at 2.14 Å, where Ag had 2 O at 2.12 Å.", "The 4f electrons of Dy are held in the core, so any band edge, level or trapping that they would bring is left out. This method has missed carriers that trap themselves on low-spin Co in its oxides, so it may miss one on Co here, and a level near a band edge may in truth be deeper. No run was made at a negative charge, since the search stops where PBEsol shows no level of the defect's own for more electrons, so such a state isn't ruled out. Not every starting structure settled in the search for a distortion that traps an electron at a charge of +2, so a lower state at a charge of +1 may have been missed."]}, "run_times": {"this_property": ["Our DFT code, r²SCAN single point (16 atoms, 64 k-points): 5 s on 4 vCPUs (AMD EPYC).", "Our DFT code, HSE06 single point with band energies (16 atoms, 200 k-points, bands at 4 k-points): 2.2 min on 16 vCPUs (Intel Xeon).", "Our DFT code, r²SCAN single point with band energies (16 atoms, 200 k-points, bands at 4 k-points): 9 s on 4 vCPUs (AMD EPYC).", "Our DFT code, r²SCAN DFPT Γ-point phonons, permittivity and Born charges with their ground state (16 atoms, 242 k-points, further k-points of its own for the field's response): 3.3 min on 16 vCPUs (Intel Xeon).", "pydefect, finite-size charge corrections, 9 runs: 2 to 4 s each on 4 vCPUs, summing to 22 s.", "Its runs, timed or not, include those on the perfect crystal, and the semilocal search for the defect's structures."]}}